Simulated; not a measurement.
{"series": "on hydroxylated monoclinic HfO₂(001), with 7.6 bridging OH per nm²: first HfL₄ binds at O–H and loses L as HL; then the grafted group loses L as HL to another O–H; and in this step the grafted group loses L as HL to another O–H", "what_changes": "the ligand L", "about": "These values are gathered from the members' own records, and the series may have further members that aren't given here. A pair of members is compared in the methods that have both. The methods disagree on it if two put it in opposite orders, each by more than any stated margin, and it's otherwise too close to tell if one is within that margin. Signs are counted likewise. A percentage is null where the mean size is within the margin. Agreement between methods doesn't show that they're right.", "quantities": [{"quantity": "the barrier from the lowest earlier minimum on the surface to the saddle, in eV", "methods_and_checks": ["Plane-wave PAW DFT on slabs in the DFT code, with no zero-point terms. A learned potential proposed the structures, r²SCAN+rVV10 converged them, and any other method is a single point on those. This sort of step missed our check against measurements. Against 4 measured apparent activation energies, of silanes with silica's OH and of water with Al–CH₃, with zero-point terms added, r²SCAN+rVV10 was off by 0.27 eV on average (31% of their mean size), and too low in 2. On the same structures the error was 0.26 eV (30%) in HSE06-D3(BJ), 0.28 eV (33%) in rev-vdW-DF2, 0.48 eV (56%) in RPBE. Of 5 differences over 0.3 eV between those cases, r²SCAN+rVV10 had the right sign in 3, and was off by 0.45 eV (55%) on average. One reference was measured in supercritical CO₂, and one is our slope through two measured rates. No barrier of a metal precursor, or on a nitride, was checked. As a rough test of energies, one molecule's ligand exchanges in r²SCAN+rVV10 released this share of a whole cycle's measured heat, which includes the film's condensation: 72% for Al₂O₃. RPBE has no dispersion term, so can put a state that dispersion binds, as it does a large adsorbed molecule, far too high. The methods' agreement is therefore also counted without it."], "members": [{"member": "Cl", "note": "Its own record lists a doubt. Its step draws two distant sites together, and its energies may be far lower at a closer pair. Its saddle is very loose, or another motion's.", "r²SCAN+rVV10": 1.56, "HSE06-D3(BJ)": 1.51, "rev-vdW-DF2": 1.31, "RPBE": 0.81, "ωB97M-V": 1.62}, {"member": "NEtMe", "note": "Its own record lists a doubt. Its step draws two distant sites together, and its energies may be far lower at a closer pair.", "r²SCAN+rVV10": 0.74, "HSE06-D3(BJ)": 0.76, "rev-vdW-DF2": 0.58, "RPBE": 0.19, "ωB97M-V": 0.86}, {"member": "NMe₂", "note": "Its own record lists a doubt. Its step draws two distant sites together, and its energies may be far lower at a closer pair.", "r²SCAN+rVV10": 0.8, "HSE06-D3(BJ)": 0.76, "rev-vdW-DF2": 0.6, "RPBE": 0.15, "ωB97M-V": 0.91}], "agreement": {"margin": 0.03, "all methods but RPBE": {"on_each_member's_sign": {"agree": 3, "disagree": 0}, "on_each_pair's_order": {"agree": 2, "disagree": 0, "too_close_to_tell": 1}}, "all methods": {"on_each_member's_sign": {"agree": 3, "disagree": 0}, "on_each_pair's_order": {"agree": 2, "disagree": 1}}, "HSE06-D3(BJ) against r²SCAN+rVV10": {"on_each_member's_sign": {"agree": 3, "disagree": 0}, "on_each_pair's_order": {"agree": 2, "disagree": 0, "too_close_to_tell": 1}, "mean_difference": -0.0233, "mean_absolute_difference_as_percent_of_the_mean_size": 3.5, "mean_absolute_difference_in_changes_between_members_as_percent_of_their_mean_size": 8.5}, "rev-vdW-DF2 against r²SCAN+rVV10": {"on_each_member's_sign": {"agree": 3, "disagree": 0}, "on_each_pair's_order": {"agree": 2, "disagree": 0, "too_close_to_tell": 1}, "mean_difference": -0.203, "mean_absolute_difference_as_percent_of_the_mean_size": 19.7, "mean_absolute_difference_in_changes_between_members_as_percent_of_their_mean_size": 11.0}, "ωB97M-V against r²SCAN+rVV10": {"on_each_member's_sign": {"agree": 3, "disagree": 0}, "on_each_pair's_order": {"agree": 3, "disagree": 0}, "mean_difference": 0.0967, "mean_absolute_difference_as_percent_of_the_mean_size": 9.4, "mean_absolute_difference_in_changes_between_members_as_percent_of_their_mean_size": 7.3}, "RPBE against r²SCAN+rVV10": {"on_each_member's_sign": {"agree": 3, "disagree": 0}, "on_each_pair's_order": {"agree": 2, "disagree": 1}, "mean_difference": -0.65, "mean_absolute_difference_as_percent_of_the_mean_size": 62.9, "mean_absolute_difference_in_changes_between_members_as_percent_of_their_mean_size": 24.4}}}, {"quantity": "the largest rise on the whole way from the reactants to the products, any desorption included, in eV", "methods_and_checks": ["Plane-wave PAW DFT on slabs in the DFT code, with no zero-point terms. A learned potential proposed the structures, r²SCAN+rVV10 converged them, and any other method is a single point on those. This sort of step missed our check against measurements. Against 4 measured apparent activation energies, of silanes with silica's OH and of water with Al–CH₃, with zero-point terms added, r²SCAN+rVV10 was off by 0.27 eV on average (31% of their mean size), and too low in 2. On the same structures the error was 0.26 eV (30%) in HSE06-D3(BJ), 0.28 eV (33%) in rev-vdW-DF2, 0.48 eV (56%) in RPBE. Of 5 differences over 0.3 eV between those cases, r²SCAN+rVV10 had the right sign in 3, and was off by 0.45 eV (55%) on average. One reference was measured in supercritical CO₂, and one is our slope through two measured rates. No barrier of a metal precursor, or on a nitride, was checked. As a rough test of energies, one molecule's ligand exchanges in r²SCAN+rVV10 released this share of a whole cycle's measured heat, which includes the film's condensation: 72% for Al₂O₃. RPBE has no dispersion term, so can put a state that dispersion binds, as it does a large adsorbed molecule, far too high. The methods' agreement is therefore also counted without it."], "members": [{"member": "Cl", "note": "Its own record lists a doubt. Its step draws two distant sites together, and its energies may be far lower at a closer pair.", "r²SCAN+rVV10": 1.88, "HSE06-D3(BJ)": 1.85, "rev-vdW-DF2": 1.57, "RPBE": 0.81, "ωB97M-V": 1.92}, {"member": "NEtMe", "note": "Its own record lists a doubt. Its step draws two distant sites together, and its energies may be far lower at a closer pair.", "r²SCAN+rVV10": 1.33, "HSE06-D3(BJ)": 1.3, "rev-vdW-DF2": 1.12, "RPBE": 0.19, "ωB97M-V": 1.4}, {"member": "NMe₂", "note": "Its own record lists a doubt. Its step draws two distant sites together, and its energies may be far lower at a closer pair.", "r²SCAN+rVV10": 1.21, "HSE06-D3(BJ)": 1.19, "rev-vdW-DF2": 1.07, "RPBE": 0.21, "ωB97M-V": 1.23}], "agreement": {"margin": 0.03, "all methods but RPBE": {"on_each_member's_sign": {"agree": 3, "disagree": 0}, "on_each_pair's_order": {"agree": 3, "disagree": 0}}, "all methods": {"on_each_member's_sign": {"agree": 3, "disagree": 0}, "on_each_pair's_order": {"agree": 2, "disagree": 0, "too_close_to_tell": 1}}, "HSE06-D3(BJ) against r²SCAN+rVV10": {"on_each_member's_sign": {"agree": 3, "disagree": 0}, "on_each_pair's_order": {"agree": 3, "disagree": 0}, "mean_difference": -0.0267, "mean_absolute_difference_as_percent_of_the_mean_size": 1.8, "mean_absolute_difference_in_changes_between_members_as_percent_of_their_mean_size": 1.5}, "rev-vdW-DF2 against r²SCAN+rVV10": {"on_each_member's_sign": {"agree": 3, "disagree": 0}, "on_each_pair's_order": {"agree": 3, "disagree": 0}, "mean_difference": -0.22, "mean_absolute_difference_as_percent_of_the_mean_size": 14.9, "mean_absolute_difference_in_changes_between_members_as_percent_of_their_mean_size": 25.4}, "ωB97M-V against r²SCAN+rVV10": {"on_each_member's_sign": {"agree": 3, "disagree": 0}, "on_each_pair's_order": {"agree": 3, "disagree": 0}, "mean_difference": 0.0433, "mean_absolute_difference_as_percent_of_the_mean_size": 2.9, "mean_absolute_difference_in_changes_between_members_as_percent_of_their_mean_size": 7.5}, "RPBE against r²SCAN+rVV10": {"on_each_member's_sign": {"agree": 3, "disagree": 0}, "on_each_pair's_order": {"agree": 2, "disagree": 0, "too_close_to_tell": 1}, "mean_difference": -1.07, "mean_absolute_difference_as_percent_of_the_mean_size": 72.6, "mean_absolute_difference_in_changes_between_members_as_percent_of_their_mean_size": 20.9}}}, {"quantity": "the reaction energy, in eV", "methods_and_checks": ["Plane-wave PAW DFT on slabs in the DFT code, with no zero-point terms. A learned potential proposed the structures, r²SCAN+rVV10 converged them, and any other method is a single point on those. This sort of step missed our check against measurements. Against 4 measured apparent activation energies, of silanes with silica's OH and of water with Al–CH₃, with zero-point terms added, r²SCAN+rVV10 was off by 0.27 eV on average (31% of their mean size), and too low in 2. On the same structures the error was 0.26 eV (30%) in HSE06-D3(BJ), 0.28 eV (33%) in rev-vdW-DF2, 0.48 eV (56%) in RPBE. Of 5 differences over 0.3 eV between those cases, r²SCAN+rVV10 had the right sign in 3, and was off by 0.45 eV (55%) on average. One reference was measured in supercritical CO₂, and one is our slope through two measured rates. No barrier of a metal precursor, or on a nitride, was checked. As a rough test of energies, one molecule's ligand exchanges in r²SCAN+rVV10 released this share of a whole cycle's measured heat, which includes the film's condensation: 72% for Al₂O₃. RPBE has no dispersion term, so can put a state that dispersion binds, as it does a large adsorbed molecule, far too high. The methods' agreement is therefore also counted without it."], "members": [{"member": "Cl", "note": "Its own record lists a doubt. Its step draws two distant sites together, and its energies may be far lower at a closer pair.", "r²SCAN+rVV10": 1.88, "HSE06-D3(BJ)": 1.85, "rev-vdW-DF2": 1.57, "RPBE": 0.76, "ωB97M-V": 1.92}, {"member": "NEtMe", "note": "Its own record lists a doubt. Its step draws two distant sites together, and its energies may be far lower at a closer pair.", "r²SCAN+rVV10": 0.81, "HSE06-D3(BJ)": 0.81, "rev-vdW-DF2": 0.52, "RPBE": -1.15, "ωB97M-V": 0.87}, {"member": "NMe₂", "note": "Its own record lists a doubt. Its step draws two distant sites together, and its energies may be far lower at a closer pair.", "r²SCAN+rVV10": 0.85, "HSE06-D3(BJ)": 0.8, "rev-vdW-DF2": 0.54, "RPBE": -0.89, "ωB97M-V": 0.92}], "agreement": {"margin": 0.03, "all methods but RPBE": {"on_each_member's_sign": {"agree": 3, "disagree": 0}, "on_each_pair's_order": {"agree": 2, "disagree": 0, "too_close_to_tell": 1}}, "all methods": {"on_each_member's_sign": {"agree": 1, "disagree": 2}, "on_each_pair's_order": {"agree": 2, "disagree": 0, "too_close_to_tell": 1}}, "HSE06-D3(BJ) against r²SCAN+rVV10": {"on_each_member's_sign": {"agree": 3, "disagree": 0}, "on_each_pair's_order": {"agree": 2, "disagree": 0, "too_close_to_tell": 1}, "mean_difference": -0.0267, "mean_absolute_difference_as_percent_of_the_mean_size": 2.3, "mean_absolute_difference_in_changes_between_members_as_percent_of_their_mean_size": 4.7}, "rev-vdW-DF2 against r²SCAN+rVV10": {"on_each_member's_sign": {"agree": 3, "disagree": 0}, "on_each_pair's_order": {"agree": 2, "disagree": 0, "too_close_to_tell": 1}, "mean_difference": -0.303, "mean_absolute_difference_as_percent_of_the_mean_size": 25.7, "mean_absolute_difference_in_changes_between_members_as_percent_of_their_mean_size": 1.9}, "ωB97M-V against r²SCAN+rVV10": {"on_each_member's_sign": {"agree": 3, "disagree": 0}, "on_each_pair's_order": {"agree": 3, "disagree": 0}, "mean_difference": 0.0567, "mean_absolute_difference_as_percent_of_the_mean_size": 4.8, "mean_absolute_difference_in_changes_between_members_as_percent_of_their_mean_size": 2.8}, "RPBE against r²SCAN+rVV10": {"on_each_member's_sign": {"agree": 1, "disagree": 2}, "on_each_pair's_order": {"agree": 3, "disagree": 0}, "mean_difference": -1.61, "mean_absolute_difference_as_percent_of_the_mean_size": 136.2, "mean_absolute_difference_in_changes_between_members_as_percent_of_their_mean_size": 78.5}}}]}